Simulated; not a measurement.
{"formula": "Sc4Mo3", "space_group": "Cmme", "property": "Bader charges", "method": {"name": "r²SCAN, with Bader's analysis of the density", "program": "our DFT code", "known_error": "In our tests on over 100 crystals, our DFT code's and VASP's mean charges of an element differed by 0.01 e in the median, and by about 0.3 e at most, in perchlorates, where our DFT code's match a calculation with all the electrons."}, "notes": ["Sites are numbered by element in the order of the structure's list, and are given only where an element's atoms differ by 0.05 e or more.", "A Bader charge is not an oxidation state: in a salt it's usually smaller, and in an alloy it also counts how the atoms share the space.", "Our own script averages the atoms' charges, and gives any maximum of the density on a bond between two like atoms of a non-metal or metalloid to those atoms.", "Electrons between the atoms, as in an electride, count as an atom's unless the density has a maximum there.", "The remaining notes are on the crystal's structure and ground state.", "r²SCAN can give a metal moments that are too large, or that the real one lacks, and can choose the wrong order."], "structure": {"cell": {"a": 4.594, "b": 26.715, "c": 4.614}, "sites": [["Sc", "8m", 0, 0.0913, 0.2487], ["Sc", "8m", 0, 0.1878, 0.7419], ["Mo", "4g", 0, 0.25, 0.2215], ["Mo", "8m", 0, 0.0258, 0.7496]], "relaxed_in": "r²SCAN", "starting_structure": "a calculated one from the Alexandria database"}, "values": {"mean_charges_e": {"Sc": 1.16, "Mo": -1.55}, "charges_of_unlike_sites_e": {"Mo1": -2.34, "Mo2": -1.16}, "mean_basin_volumes_Å3": {"Sc": 14.4, "Mo": 27.9}}, "ground_state": {"method": "r²SCAN", "program": "our DFT code", "energy_above_hull_meV_per_atom": 99, "magnetic_order": "antiferromagnetic"}, "notes_on_the_results": {"notes": ["The remaining notes are on the crystal's structure and ground state.", "The crystal's relaxation began in space group I4/mmm with 7 atoms in the primitive cell, and didn't keep that symmetry.", "Against the structure on which the magnetic orders were first compared, the lowest one's relaxation shifts atoms by up to 0.13 Å."]}, "run_times": {"this_property": ["Our DFT code, r²SCAN single point with Bader charges (28 atoms, 288 k-points, spin-polarised): 3.1 min on 16 vCPUs (AMD EPYC)."]}}